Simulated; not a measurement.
{"formula": "CsBi4Te6", "space_group": "C2/m", "property": "relaxed structure and ground state", "method": {"name": "RPBE", "program": "dft", "in_general": "The crystal is relaxed with density functional theory in a plane-wave PAW code, using RPBE, a GGA functional, with spin. DFT starts from a learned potential's guess (PET-MAD or PET-OMat) where that lies near the starting structure, and from the starting structure too where the guess goes far. A few collinear magnetic orders are tried wherever a moment survives, and the relaxation keeps the starting symmetry unless such an order lowers it. All this is at 0 K, for perfectly ordered crystals, without zero-point energy, spin–orbit coupling, a Hubbard U or long-range dispersion forces.", "caveats": ["Spin–orbit coupling, which is left out, may narrow or close this gap. In our tests on 266 insulators with bismuth, pooled over methods from PBE and r²SCAN to hybrids and G₀W₀, it took 0.45 eV off the gap in the median, and up to 1.7."]}, "structure": {"cell": {"a": 53.726, "b": 4.512, "c": 15.322, "beta": 97.88}, "sites": [["Cs", "4i", 0.0645, 0, 0.0589], ["Cs", "4i", 0.3118, 0, 0.9859], ["Bi", "4i", 0.0171, 0, 0.3204], ["Bi", "4i", 0.0424, 0, 0.6533], ["Bi", "4i", 0.1401, 0, 0.2807], ["Bi", "4i", 0.1645, 0, 0.604], ["Bi", "4i", 0.2659, 0, 0.2486], ["Bi", "4i", 0.2856, 0, 0.5785], ["Bi", "4i", 0.3874, 0, 0.2069], ["Bi", "4i", 0.4073, 0, 0.5308], ["Te", "4i", 0.0865, 0, 0.3263], ["Te", "4i", 0.1079, 0, 0.6215], ["Te", "4i", 0.1233, 0, 0.9261], ["Te", "4i", 0.2062, 0, 0.2797], ["Te", "4i", 0.2253, 0, 0.5794], ["Te", "4i", 0.2397, 0, 0.8855], ["Te", "4i", 0.3248, 0, 0.2564], ["Te", "4i", 0.3433, 0, 0.5534], ["Te", "4i", 0.371, 0, 0.8525], ["Te", "4i", 0.4438, 0, 0.2056], ["Te", "4i", 0.4626, 0, 0.5061], ["Te", "4i", 0.4862, 0, 0.813]], "relaxed_in": "RPBE", "starting_structure": "a measured one from the Crystallography Open Database", "before_relaxation": {"space_group": "C2/m", "cell": {"a": 51.68, "b": 4.385, "c": 14.458, "beta": 101.48}, "sites": [["Cs", "4i", 0.0544, 0, 0.0091], ["Cs", "4i", 0.313, 0, 0.984], ["Bi", "4i", 0.015, 0, 0.2875], ["Bi", "4i", 0.0395, 0, 0.636], ["Bi", "4i", 0.1362, 0, 0.2502], ["Bi", "4i", 0.1627, 0, 0.5917], ["Bi", "4i", 0.2647, 0, 0.2411], ["Bi", "4i", 0.2876, 0, 0.5888], ["Bi", "4i", 0.3856, 0, 0.2222], ["Bi", "4i", 0.4115, 0, 0.5632], ["Te", "4i", 0.0799, 0, 0.2845], ["Te", "4i", 0.1043, 0, 0.6001], ["Te", "4i", 0.1235, 0, 0.921], ["Te", "4i", 0.202, 0, 0.2563], ["Te", "4i", 0.2249, 0, 0.5766], ["Te", "4i", 0.2396, 0, 0.9015], ["Te", "4i", 0.3245, 0, 0.2572], ["Te", "4i", 0.3467, 0, 0.5726], ["Te", "4i", 0.3772, 0, 0.891], ["Te", "4i", 0.4426, 0, 0.2194], ["Te", "4i", 0.4678, 0, 0.5388], ["Te", "4i", 0.4924, 0, 0.8594]]}}, "values": {"volume_Å3_per_atom": 41.81, "density_g_per_cm3": 6.26, "formation_energy_eV_per_atom": -0.371, "band_gap_eV": 0.65, "least_direct_gap_eV": 0.66, "magnetic_order": "none"}, "measured": ["The calculation began from the structure of COD 7039715 (Lin et al., Dalton Transactions, 2016, doi:10.1039/c6dt02109c)."], "notes_on_the_results": {"notes": ["Relaxed CsBi₄Te₆: space group C2/m, 44 atoms in the primitive cell, 41.81 Å³ per atom, 6.26 g/cm³", "Neighbours: Cs1 has 8 Te at 3.98 to 4.61 Å and 2 Cs at 4.51 Å. Cs2 has 9 Te at 3.97 to 4.64 Å and 2 Cs at 4.51 Å. Bi1 has 5 Te (2 at 3.03, 2 at 3.54 and 1 at 3.71 Å) and 1 Bi at 3.28 Å. Bi2 has 5 Te (2 at 3.14, 2 at 3.31 and 1 at 3.61 Å) and 1 Bi at 3.28 Å. Bi3 and Bi7 have 6 Te (3 at 3.03 to 3.06 and 3 at 3.42 to 3.55 Å). Bi4, Bi6 and Bi8 have 6 Te at 3.05 to 3.50 Å [BiTe₆ octahedron, uneven bonds, angles 85 to 94°]. Bi5 has 6 Te at 3.04 to 3.45 Å [BiTe₆ octahedron, uneven bonds, angles 82 to 96°]. Te1 has 4 Bi (1 at 3.06, 2 at 3.13 and 1 at 3.71 Å) and 1 Cs at 4.11 Å. Te2, Te5 and Te8 have 6 Bi at 3.09 to 3.61 Å. Te3, Te6 and Te9 have 2 Bi at 3.04 to 3.05 Å (96° apart) and 3 Cs at 3.97 to 4.26 Å. Te4 has 4 Bi (2 at 3.12, 1 at 3.31 and 1 at 3.55 Å) and 2 Cs at 4.64 Å. Te7 has 4 Bi (2 at 3.11, 1 at 3.15 and 1 at 3.55 Å) and 1 Cs at 4.11 Å. Te10 has 3 Bi (1 at 3.03 and 2 at 3.14 Å) and 2 Cs at 4.61 Å. Te11 has 5 Bi (1 at 3.05, 2 at 3.31 and 2 at 3.54 Å). Te12 has 2 Bi at 3.03 Å (96° apart) and 2 Cs at 4.22 Å.", "DFT ends in this structure both from the starting structure and from a learned potential's guess.", "Formation energy: −0.371 eV per atom, from bcc Cs (space group Im-3m), rhombohedral Bi (space group R-3m) and trigonal Te (space group P3_121).", "Magnetism: no moments survive from a start with parallel spins.", "Band gap (RPBE): 0.65 eV, indirect, from a point near k = (0.8, 0, −0.3) to Γ. At their nearest, the two edges' k-points lie 0.15 Å⁻¹ apart. The least direct gap is 0.66 eV, at a point near k = (0.34, 0, −0.13). Spin–orbit coupling, which is left out, may narrow or close this gap. In our tests on 266 insulators with bismuth, pooled over methods from PBE and r²SCAN to hybrids and G₀W₀, it took 0.45 eV off the gap in the median, and up to 1.7. Here k is in the reciprocal axes of the conventional cell."]}, "run_times": {"this_calculation": ["The learned potential PET-MAD, first guess at the structure, which DFT may not use (44 atoms): 12 s on 4 vCPUs (AMD EPYC).", "RPBE single point, 2 runs (44 atoms, spin-polarised): 36 s (10 k-points) and 44 s (20 k-points) on 16 vCPUs (AMD EPYC).", "RPBE relaxation, 5 runs (44 atoms): from 61 s (40 k-points, 2 steps) to 6.6 min (40 k-points, 12 steps) on 16 vCPUs, summing to 12 min.", "RPBE single point with band energies, 3 runs (44 atoms, 40 k-points): from 57 s (bands at 22 k-points) to 2.0 min (bands at 51 k-points) on 16 vCPUs, summing to 4.2 min.", "Together these used 4.7 vCPU-hours."]}}